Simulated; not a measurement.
{"formula": "Ra3HfSn2O9", "space_group": "P-3m1", "property": "Mössbauer parameters", "of": {"nucleus": "119Sn"}, "method": {"name": "r²SCAN", "program": "dft", "known_error": "In our tests its isomer shifts missed 27 measured ones by 0.12 mm/s on average, and its splittings were typically a quarter off, and too large for tin(II)."}, "notes": ["The parameters are for atoms at rest. Velocities are for the γ ray of 23.87 keV. The splitting has the sign of eQVzz, for the excited level's tabulated quadrupole moment Q of −132 mb (Stone, IAEA, INDC(NDS)-0833, 2021).", "The isomer shift is against CaSnO₃ or SnO₂, from the density at the nucleus by a straight line that is fitted to the measured shifts of 27 sites. How well it ranks similar crystals hasn't been tested.", "Spin–orbit coupling is left out, which can move the gradients at and beside Hf and Sn. In our tests it moved some heavy elements' by next to nothing, and Bi's in Bi₂Se₃ by over half.", "The remaining notes are on the crystal's structure and ground state.", "Nearly all the compounds of Ra from which the hull is built are copies of like elements' compounds, so a missing competing phase is likelier than usual.", "The gap in r²SCAN is typically 20 to 30% too narrow, by our tests."], "structure": {"cell": {"a": 5.928, "c": 7.261}, "sites": [["Ra", "1a", 0, 0, 0], ["Ra", "2d", "1/3", "2/3", 0.3304], ["Hf", "1b", 0, 0, 0.5], ["Sn", "2d", "1/3", "2/3", 0.8325], ["O", "3e", 0.5, 0, 0], ["O", "6i", 0.1669, 0.8331, 0.6669]], "relaxed_in": "r²SCAN", "starting_structure": "a guess, made by putting other elements into another crystal's structure, with its cell estimated from like compounds, by learned potentials and a fit to DFT's volumes"}, "values": {"sites": {"Sn": {"isomer_shift_mm_per_s": 0.12, "quadrupole_splitting_mm_per_s": -0.01, "Vzz_1e21_V_per_m2": 0.112, "asymmetry": 0, "Vzz_axis": "along c"}}}, "ground_state": {"method": "r²SCAN", "program": "dft", "energy_above_hull_meV_per_atom": 0, "magnetic_order": "none"}, "notes_on_the_results": {"notes": ["By Löwdin's projections, Sn's valence shell holds 0.75 s and 1.48 p electrons, of which the p orbital along the axis of Vzz holds 0.49 electrons, and the two across it 0.49 each on average. These counts move charge from anions to cations, so they compare only between sites with like neighbours, and to about 0.03 electron. In our tests an imbalance of under 0.2 electron followed the gradient poorly. In a few test crystals an s electron was worth about +3.6 mm/s of shift, and a p electron −0.4."]}, "run_times": {"this_property": ["r²SCAN single point with electric field gradients (15 atoms, 240 k-points): 39 s on 4 vCPUs (Intel Xeon).", "r²SCAN single point (15 atoms, 240 k-points): 50 s on 4 vCPUs (Intel Xeon).", "Together these used 5.9 vCPU-minutes."]}}